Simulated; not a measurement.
{"property": "binding of a point defect to a dislocation", "host": "GaAs", "host_structure": "zinc-blende", "dislocation": "90° Shockley partial", "burgers_vector": "1/6⟨112⟩, 2.31 Å long", "line": "⟨110⟩", "glide_plane": "{111}", "core": "Ga core", "form": "glide set, with the double-period reconstruction", "defect": "As vacancy", "series": ["Substitutes for As, and its vacancy, at the 90° Shockley partial (Ga core; double period) in GaAs, by defect", "As vacancy at the dislocations of GaAs, by dislocation"], "definition": "The defect's energy in the perfect crystal less that at its best place found at the core, each over the same cell without it, so that a positive value means attraction. The defect is defined by the atoms added and removed, and may take any shape. The main value has the Fermi level at the middle of each method's own gap, and on each side the charge that HSE06 makes stable there, among those found. The cores' own bands keep their filling.", "cell": "A periodic cell of 576 atoms, 16.0 Å long along the line, has two straight dislocations of opposite sign, joined by a ribbon of intrinsic stacking fault. Each lies 20 Å from the nearest other, and the cell was strained to cancel its mean stress, except along the line. The two cores are chemically unlike, and can carry opposite charges, which shifts each one's electrostatic potential. One dislocation takes the defect.", "method": "Plane-wave PAW DFT in our DFT code, at 0 K, with no vibrations or spin–orbit coupling. Every run has a cutoff of 330 eV (the middle of its fade, and below the program's default for many elements), with our DFT code's larger frozen core for As, and Gaussian smearing of 0.01 eV. r²SCAN relaxed the structures, at its own lattice. The values in HSE06 and a dielectric-dependent r²SCAN hybrid (8.6% exact exchange, which is 1/ε∞ in r²SCAN) are single points on those. Each supercell's energy follows our DFT code's search for lower electronic states, magnetic ones included. The reference is a perfect supercell of 576 atoms with the same length along the line. Forces are under 0.02 eV/Å, at the k-point (¼, ¼, ¼). Charged cells have Kumagai and Oba's correction, with r²SCAN's static permittivity (a mean of 13.7), and the two cells are aligned by the potential at the atoms farthest from the cores. A charge counts only where our own test finds its carriers bound to the defect, and not spread through the cell or along a core. A carrier that only a hybrid's own relaxation would trap is missed.", "search": "At the core the learned potential PET-MAD made 64 relaxations, from unlike sites and from random leaps. At each charge of the main search another learned potential relaxed 44 starts. In 144 more in all, a neighbour had filled the vacancy. DFT relaxed 25 structures: the lowest of those and some sites picked for their strain or bonding, and at other charges its own lowest and some with a bond opened. The perfect crystal was searched likewise, with 31 in DFT.", "known_errors": "This kind of calculation missed its small check against measurements. In Si, r²SCAN binds neutral O 44% and neutral B 90% more strongly than measured, and neutral Au 53% more weakly, though measurements average over sites. A weaker check of sites, mostly against images of nitride alloys, passed with 9 of 10: in eight cases in GaN, AlN and diamond (four from one experiment) r²SCAN puts the solute on the observed side of the core, as its size alone would, and in GaN it picks the dislocation that gathers more Al, but not the one that gathers more Mg. Binding energies in other hosts, and the charge levels, are unchecked. In 15 repeats, a cell with 1.8 times the atoms changed r²SCAN's binding by 0.025 eV (3%) on average, and by up to 0.08 eV (20%) for a charged dopant in GaAs. In 5, a longer line changed it by 0.016 eV (1%) on average. In 29 random cases, two searches from different seeds, one twice as wide and neither with exchanges of atoms, gave main values within 0.05 eV in 25. For a vacancy and an interstitial in SiC they differed by 0.6 and 0.7 eV (19 and 66%). In 6 cases the energy at some charge differed by over 0.1 eV, so the other charges and the levels are less sure. On 67 bindings in 14 semiconductors, r²SCAN in VASP differed by 0.024 eV (2%) on average, and at most by 0.18 eV (43%), for Cu in InP. That leaves out five in which VASP ended in another spin state, and those in which it gave no value. In 58 tests of r²SCAN, PBEsol and RPBE on small cells, these settings gave forces within 0.5% of those at 600 eV with the default cores.", "doubts": ["A charged defect's binding here includes the electrostatic potential of a charged line, which depends on the distance to the other core, and in a real crystal on its screening."], "charge": {"at_the_core": 1, "in_the_perfect_crystal": 1}, "binding_energy_eV": {"r²SCAN": 1.6, "HSE06": 1.66, "dielectric-dependent r²SCAN hybrid": 1.67}, "agreement": "All find attraction. They span 0.07 eV, or 4% of their mean size.", "by_charge": {"+3": {"r²SCAN at the core": "2 Ga at 1.76–2.05 Å from the defect's middle, 0.0 μB, but not stable while the clean core is neutral, so the core itself may hold these carriers", "r²SCAN in the perfect crystal": "4 Ga at 2.98 Å from the defect's middle, 0.0 μB, and metastable, as freeing carriers to a band gains 0.31 eV"}, "+2": {"r²SCAN at the core": "2 Ga at 1.84–2.05 Å from the defect's middle, 1.0 μB, but not stable while the clean core is neutral, so the core itself may hold these carriers", "r²SCAN in the perfect crystal": "4 Ga at 2.69–2.74 Å from the defect's middle, 1.0 μB, and metastable, as freeing carriers to a band gains 0.28 eV"}, "+1": {"r²SCAN at the core": "2 Ga at 1.89–2.04 Å from the defect's middle, 0.0 μB", "r²SCAN in the perfect crystal": "2 Ga at 2.01–2.03 Å from the defect's middle, 0.0 μB", "binding_eV": {"r²SCAN": 1.6, "HSE06": 1.66}}, "0": {"r²SCAN at the core": "3 Ga at 1.66–2.38 Å from the defect's middle, 1.0 μB", "r²SCAN in the perfect crystal": "3 Ga at 1.98–2.28 Å from the defect's middle, 1.0 μB", "binding_eV": {"r²SCAN": 1.55}}, "−1": {"r²SCAN at the core": "3 Ga at 1.16–2.40 Å from the defect's middle, 0.0 μB", "r²SCAN in the perfect crystal": "4 Ga at 2.05–2.06 Å from the defect's middle, 0.0 μB", "binding_eV": {"r²SCAN": 1.18, "HSE06": 1.18}}, "−2": {"r²SCAN at the core": "not calculated", "r²SCAN in the perfect crystal": "3 As + 1 Ga at 2.18–2.40 Å from the defect's middle, 1.0 μB, and metastable, as freeing carriers to a band gains 0.16 eV"}, "−3": {"r²SCAN at the core": "changes the other dislocation's bonds, probably by passing carriers to it", "r²SCAN in the perfect crystal": "3 As + 1 Ga at 2.17–2.53 Å from the defect's middle, 0.0 μB"}}, "charge_levels": {"about": "Transitions between the charges that count, in eV above the perfect crystal's valence edge, so with no shallow, hydrogen-like ones. HSE06 has only the charges that r²SCAN makes stable, or nearly so, in or near its gap, at the core or in the crystal. The core's are given only within the window in which the clean core stays neutral, as judged by the clean array's bands and by opening a bond to trap two carriers. Here it's narrowed by a deeper trap, which separate runs found by relaxing a guest's charged form without the guest.", "r²SCAN": {"crystal's_gap": 0.96, "in_the_perfect_crystal": {"+1/−1": 0.54, "−1/−3": 0.85}, "window": [0.25, 0.82], "at_the_core": {"+1/0": 0.73, "0/−1": 0.77}, "binding_eV_with_the_Fermi_level_at_the_window's_ends": [1.6, 1.18]}, "HSE06": {"crystal's_gap": 1.36, "in_the_perfect_crystal": {"+3/+1": 0.07, "+1/−1": 0.76, "−1/−3": 1.18}, "window": [0.48, 1.19], "at_the_core": {"+1/−1": 1.0}, "binding_eV_with_the_Fermi_level_at_the_window's_ends": [1.66, 1.15]}}, "by_place": {"about": "r²SCAN's binding at each unlike place that it relaxed, with the charge +1 there and in the perfect crystal.", "columns": ["x from the core's middle (Å)", "y", "the clean site's volume (% over the crystal's)", "nearest atoms", "binding (eV)"], "rows": [[0.7, -0.4, 2.0, "2 Ga at 1.89–2.04 Å from the defect's middle", 1.6], [-0.8, -0.4, 2.2, "2 Ga at 1.92–2.07 Å from the defect's middle", 1.56], [0.7, -0.4, 2.0, "2 Ga at 2.08–2.17 Å from the defect's middle", 1.54], [-10.5, -10.2, 0.2, "2 Ga at 2.04–2.05 Å from the defect's middle", -0.03, "between the dislocations"]]}, "structures_in_r²SCAN": {"about": "Of the main states. Atoms are given in Å from the middle of the defect, with z along the line, and at the core y normal to {111}. The crystal's nearest neighbours are 2.45 Å apart.", "clean_core": {"period_ang": 8.02, "in_8.02_ang_of_line": {"rings_of_3_4_5_or_7_atoms": {"5": 4, "7": 8}, "atoms_without_their_four_usual_neighbours": {"Ga bonded to 3 As and 1 Ga": 4}}, "shortest_and_longest_bonds_ang": {"Ga–As": [2.4, 2.6], "Ga–Ga": [2.47, 2.47]}, "least_and_greatest_bond_angle_deg": [92, 136]}, "at_the_core": {"ang_from_the_core's_middle": 0.8, "side": "level with its middle", "clean_site's_Voronoi_volume_percent_over_the_crystal's": 2.0, "clean_site's_neighbours": {"Ga": 4}, "electron's_potential_energy_at_the_clean_site_over_the_far_atoms'_eV": 0.49, "nearest_atoms": "2 Ga at 1.89–2.04 Å from the defect's middle", "ang_off_its_site": 0.01, "host_atoms_that_moved_over_0.3_bonds": 1, "moment_added_to_the_cell_muB": 0.0, "charge_correction_eV": 0.06, "atoms": ["Ga -0.85 0.83 1.47", "Ga 1.73 0.88 0.63", "Ga -0.79 -2.84 0.37", "Ga -0.09 1.24 -3.02", "As 3.13 0.06 -1.39", "Ga -3.33 0.86 0.53", "As 0.42 -3.12 -1.72", "As -0.76 3.23 -1.73", "As 3.09 0.07 2.55", "As -0.76 3.24 2.28", "As 0.46 -3.22 2.42", "Ga 2.89 -2.37 -1.60", "As 2.51 3.25 0.37", "As -1.42 -0.01 3.90", "Ga 2.27 1.02 -3.46"]}, "in_the_perfect_crystal": {"nearest_atoms": "2 Ga at 2.01–2.03 Å from the defect's middle", "ang_off_its_site": 0.0, "host_atoms_that_moved_over_0.3_bonds": 0, "moment_added_to_the_cell_muB": 0.0, "charge_correction_eV": 0.06, "atoms": ["Ga -0.98 0.44 -1.70", "Ga -0.12 -2.01 -0.21", "Ga 2.68 0.94 -0.01", "Ga -1.36 0.95 2.34", "As 1.06 -3.10 1.83", "As -1.11 3.04 -1.91", "As -3.42 -0.03 -1.98", "As 0.00 -0.03 -3.95", "As -2.30 -3.22 -0.03", "As 1.12 -3.22 -2.01", "As 3.48 -0.01 2.04", "As 2.31 3.31 0.01", "As -1.15 3.31 2.01", "As 0.02 -0.01 4.05", "As 3.49 -0.02 -2.06", "As -3.53 -0.02 2.00"]}}, "run_times": ["r²SCAN relaxation of the host alone in the dipole's cell, with a search for lower electronic states, in our DFT code (576 atoms): 49 s on one H100.", "a search of a defect's sites and shapes, with the learned potential PET-MAD, 2 runs (576 atoms): 223 to 321 s each on 16 vCPUs (AMD EPYC).", "r²SCAN relaxation of the defect in the dipole's cell, with a search for lower electronic states, in our DFT code, 17 runs (575 atoms): 47 to 330 s each on one H100.", "r²SCAN relaxation of the defect in the dipole's cell, with a search for lower electronic states, in our DFT code, 8 runs (575 atoms): 55 to 282 s each on one H200.", "relaxations with a learned potential, and not DFT, 22 runs (575 atoms): 4 to 20 s each on one shared H100.", "HSE06 single point of the defect in the dipole's cell, with a search for lower electronic states, in our DFT code, 5 runs (575 atoms): 99 to 114 s each on one H100.", "HSE06 single point of the host alone in the dipole's cell, with a search for lower electronic states, in our DFT code (576 atoms): 87 s on one H200.", "r²SCAN relaxation of carriers that the clean core traps, in the dipole's cell, with a search for lower electronic states, in our DFT code, 2 runs (576 atoms): 49 to 93 s each on one H200.", "HSE06 single point of carriers that the clean core traps, in the dipole's cell, with a search for lower electronic states, in our DFT code (576 atoms): 87 s on one H200.", "dielectric-dependent r²SCAN hybrid single point of the defect in the dipole's cell, with a search for lower electronic states, in our DFT code (575 atoms): 127 s on one H100.", "dielectric-dependent r²SCAN hybrid single point of the host alone in the dipole's cell, with a search for lower electronic states, in our DFT code (576 atoms): 120 s on one H200.", "r²SCAN relaxation of the host alone in the perfect supercell, with a search for lower electronic states, in our DFT code (576 atoms): 41 s on one H100.", "r²SCAN relaxation of the defect in the perfect supercell, with a search for lower electronic states, in our DFT code, 20 runs (575 atoms): 44 to 157 s each on one H100.", "r²SCAN relaxation of the defect in the perfect supercell, with a search for lower electronic states, in our DFT code, 11 runs (575 atoms): 43 to 133 s each on one H200.", "HSE06 single point of the defect in the perfect supercell, with a search for lower electronic states, in our DFT code (575 atoms): 89 s on one H200.", "HSE06 single point of the host alone in the perfect supercell, with a search for lower electronic states, in our DFT code (576 atoms): 87 s on one H200.", "HSE06 single point of the defect in the perfect supercell, with a search for lower electronic states, in our DFT code, 3 runs (575 atoms): 95 to 100 s each on one H100.", "dielectric-dependent r²SCAN hybrid single point of the defect in the perfect supercell, with a search for lower electronic states, in our DFT code (575 atoms): 127 s on one H100.", "dielectric-dependent r²SCAN hybrid single point of the host alone in the perfect supercell, with a search for lower electronic states, in our DFT code (576 atoms): 114 s on one H200."]}